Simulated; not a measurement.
{"formula": "TiVAu", "space_group": "P4/nmm", "property": "magnetocrystalline anisotropy and orbital moments", "method": {"name": "r²SCAN with spin–orbit coupling, in the projected form, by second variation, summed by tetrahedra", "program": "dft", "known_error": "On 20 ferromagnetic metals in our tests, given their measured structures and orders, it had the measured easy direction for 16 and the anisotropy constant within a factor of two for 10, but another order can reverse its sign. r²SCAN has no unique form for spins that can tilt. On 60 random magnets with small cells, in the DFT code but with smearing, older PAW data and coarser k-meshes, the spin–orbit part in its multicollinear form, which we trust less, differed from the projected form's by a median of 21%, and had the other sign for 6. In the projected form, second variation came within 10% of self-consistent runs for 56 of the 58 of those that had both."}, "notes": ["In the calculated order, spins are opposed in all of the V–V pairs at 2.66 Å and in none at 3.31 Å. The real crystal's pattern can be another.", "With so heavy an element, second variation can be a third off a self-consistent result.", "The anisotropy is for 0 K, and includes the dipolar energy. We haven't tested the orbital moments against measurements.", "The remaining notes are on the crystal's structure and ground state.", "r²SCAN can give a metal moments that are too large, or that the real one lacks, and can choose the wrong order.", "r²SCAN's large moments on V made several metals' volumes over 5% too large in our tests."], "values": {"anisotropy_constant_MJ_per_m3": -2.06, "anisotropy_energy_meV_per_magnetic_atom": -0.62, "easy_plane_at_right_angles_to": "c", "direction_is_clear_of_the_k_point_error": true, "orbital_moments_μB": {"spins along c": {"Ti": 0.031, "V": -0.016}, "spins along a": {"Ti": 0.0, "V": -0.014}}}, "structure": {"origin_choice": 2, "cell": {"a": 3.314, "c": 8.826}, "sites": [["Ti", "2c", 0.25, 0.25, 0.2453], ["V", "2c", 0.25, 0.25, 0.9293], ["Au", "2c", 0.25, 0.25, 0.5967]], "relaxed_in": "r²SCAN", "starting_structure": "a calculated one from the Alexandria database"}, "ground_state": {"method": "r²SCAN", "program": "dft", "energy_above_hull_meV_per_atom": null, "magnetic_order": "antiferromagnetic"}, "notes_on_the_results": {"notes": ["Spin–orbit coupling is added to the collinear state by second variation. In r²SCAN the spin moments within atomic spheres are Ti ±0.14, V ±1.71 μB.", "The spins lie in the plane at right angles to c. Along c they cost 0.62 meV per magnetic atom more, so K = −2.06 MJ/m³, to within about 0.27 from the k-points and how they are summed.", "In meV per magnetic atom, the energy along a less that along c is made of −0.46 from spin–orbit coupling in second variation with smearing, −0.16 from removing the smearing and +0.00 from the dipolar fields between the atoms (without a sample's shape). Half the change in each element's spin–orbit energy is Ti +0.00, V +0.03, Au −0.46. That splits what two elements cause together equally between them, and would add up to the first part if second order were exact.", "Orbital moments are means over a site's atoms, projected on orthogonalised (Löwdin) atomic orbitals, in second variation, and positive where parallel to the atom's spin.", "The dipolar part is summed over the spin density of the run without spin–orbit coupling. It leaves out each atom's field on itself, taking an atom to be all the points that lie nearest to it.", "In its projected form, r²SCAN sees the spin density only along the direction that is being tested, so a tilt of the spins away from that direction has no exchange field.", "The finest k-mesh has 11,664 points. The directions' energies are summed on it by tetrahedra, which have no smearing but converge more slowly with the k-mesh. The density, the spin and orbital moments and the elements' shares have a Gaussian smearing of 0.1 eV. The PAW data and the cutoff, of 462 eV, are the defaults of the DFT code.", "The remaining notes are on the crystal's structure and ground state.", "The energy above the hull isn't given."]}, "run_times": {"this_property": ["r²SCAN single point (6 atoms, 432 k-points, spin-polarised): 19 s on 4 vCPUs (Intel Xeon).", "NumPy and SciPy, dipolar sum over the spin density: 3 s on 4 vCPUs (Intel Xeon).", "r²SCAN single point with force-theorem magnetic anisotropy, continued from the converged state, 2 runs (6 atoms, 432 k-points, spin-polarised): 2.2 min (3,456-point k-mesh for the non-self-consistent bands) and 5.0 min (11,664-point k-mesh for the non-self-consistent bands) on 4 vCPUs (Intel Xeon).", "Together these used 30 vCPU-minutes."]}}